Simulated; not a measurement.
{"formula": "Cs2H2SiP4O14", "space_group": "P-1", "property": "relaxed structure and formation energy", "method": {"name": "r²SCAN", "program": "dft", "known_error": "On oxides and halides in our tests, it missed measured formation enthalpies by 0.07 eV per atom and volumes by 1% on average. Its competing phases and elements may have used any of our builds. Put on one zero, their energies agreed within 0.13 meV per atom in nine of ten, but about one magnetic run in fifty ended in another state."}, "notes": ["A learned potential took the relaxation's first steps, and DFT finished it. No distortion of lower symmetry was looked for, except any that an order of spins or orbitals brings, so the crystal may be unstable against one.", "The hull is built from a list of measured and predicted phases of these elements, in the same method. Most of those were relaxed by a learned potential and then loosely by DFT, which in a few left the potential's cell as it was.", "A label such as Cs1 counts that element's sites, in the structure's order.", "Our list of phases has no other structure of this formula, so none was compared.", "The gap in r²SCAN is typically 20 to 30% too narrow, by our tests."], "values": {"formation_energy_eV_per_atom": -2.319, "energy_above_hull_meV_per_atom": 0, "cohesive_energy_eV_per_atom": 5.1, "band_gap_eV": 6.04, "gap_is_direct": true, "least_direct_gap_eV": 6.04, "density_g_per_cm3": 3.18, "volume_Å3_per_atom": 14.6, "magnetic_order": "none", "dimensions_of_bonding": 3, "is_polar": false, "nearest_neighbours_Å": {"H–O": 1.03, "P–O": 1.47, "Si–O": 1.76, "Cs–O": 3.0}, "neighbours": {"Cs1": "10 O at 3.00 to 3.62 Å [2 more O at 3.96 to 4.01 Å]", "Cs2": "11 O at 3.04 to 3.79 Å [1 more O at 3.99 Å]", "H1 and H2": "1 O at 1.03 Å, facing 1 O at 1.45 to 1.47 Å (O–H···O 165 to 169°)", "Si1 and Si2": "6 O at 1.76 to 1.78 Å [SiO₆ octahedron]", "P1, P2, P3 and P4": "4 O at 1.47 to 1.63 Å", "O1 and O14": "1 H at 1.45 to 1.47 Å (bonded to another atom), 1 P at 1.49 Å and 2 Cs (1 at 3.13 to 3.21 and 1 at 3.62 to 3.67 Å)", "O2": "1 H at 1.03 Å, 1 P at 1.56 Å and 2 Cs at 3.39 and 3.48 Å", "O3, O4, O5 and O6": "1 P at 1.53 to 1.54 Å, 1 Si at 1.76 to 1.78 Å (P–O–Si 131 to 138°) and 1 Cs at 3.26 to 3.57 Å", "O7 and O8": "1 P at 1.53 to 1.54 Å, 1 Si at 1.76 Å (P–O–Si 136 to 137°) and 1 Cs at 3.10 to 3.15 Å", "O9": "2 P at 1.61 Å (130° apart)", "O10": "1 H at 1.03 Å, 1 P at 1.54 Å and 2 Cs at 3.30 and 3.79 Å", "O11": "2 P at 1.60 and 1.63 Å (125° apart) and 1 Cs at 3.38 Å", "O12": "1 P at 1.48 Å and 3 Cs (1 at 3.00, 1 at 3.04 and 1 at 3.18 Å)", "O13": "1 P at 1.47 Å and 3 Cs (1 at 3.18, 1 at 3.33 and 1 at 3.59 Å)"}, "shortest_distances_of_other_pairs_Å": {"Cs–P": 3.82}, "lowest_mixture_of_other_formulas": [{"formula": "Cs2SiP4O13", "space_group": "P-1", "share_of_atoms": 0.598, "formation_energy_eV_per_atom": -2.487, "structure_is_by_analogy": true}, {"formula": "Cs(H3PO4)(H2PO4)", "space_group": "P2_1/c", "share_of_atoms": 0.174, "formation_energy_eV_per_atom": -1.805, "structure_is_from": "the Materials Project"}, {"formula": "CsH2PO4", "space_group": "P2_1", "share_of_atoms": 0.13, "formation_energy_eV_per_atom": -1.963, "structure_is_from": "the Materials Project"}, {"formula": "Si5O(PO4)6", "space_group": "R-3", "share_of_atoms": 0.098, "formation_energy_eV_per_atom": -2.603, "structure_is_from": "the Materials Project"}], "energy_above_that_mixture_meV_per_atom": -7}, "measured": ["Measured at an unlisted temperature: a = 9.157 Å, b = 9.219 Å, c = 9.509 Å, α = 94.99°, β = 111.41° and γ = 113.20° (Königstein and Jansen, Chemische Berichte 127, 1213, 1994; COD 1536826). The relaxed volume is 1.5% larger. In the measured cell, the relaxed fractional coordinates put every atom within 0.08 Å of its measured place.", "Measured: volume 14.38 Å³/atom (diffraction)."], "structure": {"cell": {"a": 9.153, "b": 9.254, "c": 9.542, "alpha": 94.78, "beta": 111.03, "gamma": 112.84}, "sites": [["Cs", "2i", 0.2876, 0.2595, 0.4631], ["Cs", "2i", 0.3072, 0.6716, 0.7814], ["H", "2i", 0.0221, 0.753, 0.3706], ["H", "2i", 0.4229, 0.0674, 0.8131], ["Si", "1a", 0, 0, 0], ["Si", "1c", 0, 0.5, 0], ["P", "2i", 0.1909, 0.1223, 0.8007], ["P", "2i", 0.2061, 0.6525, 0.3527], ["P", "2i", 0.2562, 0.8588, 0.1422], ["P", "2i", 0.2601, 0.3557, 0.0635], ["O", "2i", 0.0673, 0.1464, 0.6644], ["O", "2i", 0.0823, 0.6828, 0.4153], ["O", "2i", 0.0973, 0.517, 0.201], ["O", "2i", 0.1051, 0.9942, 0.8757], ["O", "2i", 0.1395, 0.4238, 0.9664], ["O", "2i", 0.1397, 0.9408, 0.1403], ["O", "2i", 0.1501, 0.2029, 0.1003], ["O", "2i", 0.1548, 0.6963, 0.0195], ["O", "2i", 0.3041, 0.8161, 0.3082], ["O", "2i", 0.3121, 0.0781, 0.7482], ["O", "2i", 0.3154, 0.2869, 0.9375], ["O", "2i", 0.3347, 0.6205, 0.4749], ["O", "2i", 0.4224, 0.4698, 0.1988], ["O", "2i", 0.4225, 0.964, 0.1335]], "relaxed_in": "r²SCAN", "before_relaxation": {"source": "a measured one from the Crystallography Open Database", "space_group": "P-1", "cell": {"a": 9.157, "b": 9.219, "c": 9.509, "alpha": 94.99, "beta": 111.41, "gamma": 113.2}, "sites": [["Cs", "2i", 0.2889, 0.2589, 0.4649], ["Cs", "2i", 0.3042, 0.6685, 0.7852], ["H", "2i", 0.026, 0.752, 0.377], ["H", "2i", 0.417, 0.062, 0.805], ["Si", "1a", 0, 0, 0], ["Si", "1c", 0, 0.5, 0], ["P", "2i", 0.1919, 0.1228, 0.8018], ["P", "2i", 0.2067, 0.6558, 0.3559], ["P", "2i", 0.2579, 0.8613, 0.1455], ["P", "2i", 0.2616, 0.358, 0.0662], ["O", "2i", 0.0671, 0.1462, 0.6642], ["O", "2i", 0.0836, 0.6859, 0.417], ["O", "2i", 0.0964, 0.5186, 0.2024], ["O", "2i", 0.1037, 0.9943, 0.8748], ["O", "2i", 0.1418, 0.4267, 0.9691], ["O", "2i", 0.1434, 0.9442, 0.1425], ["O", "2i", 0.1499, 0.2045, 0.102], ["O", "2i", 0.155, 0.6978, 0.0213], ["O", "2i", 0.3066, 0.8192, 0.3111], ["O", "2i", 0.3146, 0.08, 0.7529], ["O", "2i", 0.3167, 0.289, 0.9403], ["O", "2i", 0.3352, 0.6246, 0.4775], ["O", "2i", 0.4252, 0.4726, 0.2027], ["O", "2i", 0.4252, 0.9665, 0.1394]]}}, "notes_on_the_results": {"notes": ["Through its 6 O, each Si shares corners with 6 P. Through their 4 O, P1 and P2 each share corners with 1 Si and 1 P (P–O–P 125 to 130°). Through their 4 O, P3 and P4 each share corners with 2 Si and 1 P (P–O–P 125 to 130°). That count leaves out Cs.", "The formation energy is relative to bcc Cs, H₂ molecules, diamond Si, black P (measured enthalpies usually start from red P or else from white P, which lies higher) and O₂ molecules.", "The relaxed crystal is itself among the listed phases, one from the Materials Project, and the Materials Project or the COD lists a sample in its space group.", "No moments survive from a start with parallel spins.", "The band gap is direct, at Γ. The valence bands are as high at the zone-boundary point k = (0, 0, 0.5), to within 0.01 eV. Here k is in the reciprocal axes of the conventional cell."]}, "run_times": {"relaxation_and_ground_state": ["The learned potential PET-MAD, first guess at the structure, which DFT may not use (46 atoms): 30 s on 4 vCPUs (Intel Xeon).", "r²SCAN single point, 2 runs (46 atoms): 29 s (4×4×4 k-mesh) and 33 s (3×3×3 k-mesh, spin-polarised) on 16 vCPUs (AMD EPYC).", "r²SCAN relaxation (46 atoms, 3×3×3 k-mesh, 8 steps): 34 s on 16 vCPUs (AMD EPYC).", "r²SCAN single point with band energies, 2 runs (46 atoms, 3×3×3 k-mesh): 18 s (bands at 15 k-points) and 44 s (bands at 76 k-points) on 16 vCPUs (AMD EPYC).", "Together these used 44 vCPU-minutes."]}}